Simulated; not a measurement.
{"material": "amorphous Sn₇₂Al₂₈ oxide", "nominal_atomic_percent": {"Al": 9.79, "O": 65.03, "Sn": 25.17}, "how_its_cells_were_made": "The learned potential PET-MAD-S 1.6 cooled 6 melts of about 102 atoms (starting temperature 3300 to 3900 K) at 73 to 86 K/ps, with its pressure corrected to DFT's, to 45% of their starting temperature, and then to 300 K in a few ps. VASP, in r²SCAN+rVV10 without spin, then relaxed each glass's atoms and volume at 0 K. Springs kept the hot anions from pairing. So fast a quench leaves more disorder than a real glass has, and the composition may really crystallise or unmix.", "cell": "Number 1 of 6. One cell's values scatter about the glass's.", "atoms_in_the_cell": {"Al": 10, "O": 65, "Sn": 25}, "structure": {"method": "A learned potential's quench, last relaxed in r²SCAN+rVV10 by our DFT code.", "cubic_cell_side_angstrom": 10.83, "positions_angstrom": {"Al": [[6.24, 9.01, 1.22], [0.44, 6.52, 5.94], [0.42, 8.54, 8.25], [8.3, 9.07, 9.52], [2.28, 0.21, 9.15], [5.15, 9.48, 5.47], [9.99, 7.44, 10.74], [3.36, 10.57, 1.26], [3.07, 5.2, 5.8], [7.3, 1.41, 10.04]], "O": [[4.77, 3.97, 8.3], [0.8, 6.97, 7.6], [8.35, 3.59, 1.42], [2.97, 7.46, 1.33], [0.63, 0.72, 9.62], [7.37, 1.01, 0.94], [2.59, 9.69, 2.6], [5.41, 2.25, 6.52], [2.51, 4.92, 2.35], [8.53, 0.01, 9.77], [5.84, 0.54, 9.17], [7.48, 9.67, 2.32], [1.79, 9.62, 8.01], [5.52, 0.1, 4.51], [8.7, 2.97, 4.81], [10.39, 5.95, 0.68], [9.8, 9.43, 7.95], [8.87, 9.92, 4.95], [8.44, 1.09, 3.26], [10.24, 7.83, 5.49], [1.97, 6.42, 5.08], [10.49, 9.97, 2.5], [6.06, 2.71, 10.27], [10.56, 4.97, 6.23], [6.81, 5.24, 4.86], [4.11, 3.97, 5.01], [5.33, 2.22, 2.97], [6.47, 8.32, 5.2], [4.79, 5.3, 0.02], [6.63, 8.98, 10.36], [2.69, 1.07, 4.73], [0.26, 3.58, 1.48], [3.07, 1.68, 10.08], [1.02, 9.72, 4.74], [5.85, 7.47, 1.87], [2.86, 9.94, 10.5], [2.26, 1.14, 1.7], [4.41, 5.94, 6.73], [4.82, 9.98, 7.07], [8.36, 6.64, 6.65], [9.18, 8.9, 0.41], [0.69, 7.41, 2.99], [8.86, 2.4, 9.56], [7.81, 5.09, 10.35], [5.86, 4.96, 2.42], [3.02, 0.98, 7.7], [10.03, 4.76, 3.56], [7.35, 9.11, 7.95], [8.41, 1.06, 7.02], [0.62, 8.17, 10.0], [4.24, 6.85, 3.75], [0.71, 3.55, 9.8], [0.23, 0.83, 6.65], [4.12, 7.95, 9.17], [7.57, 4.26, 7.18], [8.93, 7.4, 9.36], [10.3, 1.39, 1.18], [0.05, 1.71, 3.97], [9.87, 5.06, 8.86], [5.06, 10.34, 1.52], [6.21, 6.64, 8.58], [8.45, 7.14, 3.48], [2.2, 4.35, 7.05], [2.45, 5.97, 9.5], [3.42, 9.1, 5.27]], "Sn": [[9.56, 2.84, 2.84], [8.4, 8.6, 6.37], [2.12, 10.62, 6.24], [6.46, 6.88, 3.71], [6.47, 0.62, 2.75], [9.86, 8.52, 3.68], [4.48, 1.96, 4.74], [5.69, 4.32, 6.41], [9.03, 10.7, 1.27], [2.54, 7.9, 10.33], [8.75, 4.86, 5.47], [1.26, 0.28, 3.27], [9.59, 4.03, 10.61], [2.53, 8.05, 3.82], [0.63, 5.45, 2.34], [9.83, 0.83, 8.39], [9.39, 1.08, 5.31], [0.95, 5.0, 8.36], [4.43, 5.88, 8.86], [7.98, 5.84, 8.48], [4.58, 2.03, 8.64], [5.54, 9.33, 8.71], [4.17, 5.95, 1.87], [1.22, 2.11, 0.26], [6.45, 4.2, 0.68]]}}, "density": {"method": "The volume that VASP's r²SCAN+rVV10 gave after the learned potential's quench.", "known_error": "It was 4% from the measured density (root mean square) in 45 oxide glasses and dense films.", "g_per_cm3": 5.59}, "thermal_conductivity": {"method": "Calculated by the harmonic theory of Allen and Feldman, in r²SCAN+rVV10 without spin, by our plane-wave PAW DFT code. That relaxed the cell's atoms again at its volume, to 0.003 eV/Å, and found its force constants by perturbation theory, at 500 eV and Γ. They were interpolated to 4×4×4 wavevectors, with the long-ranged forces of the Born charges. A mode's diffusivity sums its couplings to the others by the heat flux, and we gave that sum's delta function a Gaussian's standard deviation of 1.2 meV, which is four spacings of the lower half of the modes. The modes have Bose–Einstein statistics, and the structure is frozen at every temperature. Anharmonicity, the long free paths of sound waves, any electrons' heat and a film's interfaces are left out.", "known_error": "It usually reads low, and it failed its check on films. For about 55 bulk oxide glasses at room temperature, it gave a median 0.8 of the measured value, and 0.65 to 1.1 for eight in ten. About a quarter of those were measured as diffusivities, which we multiplied by our own heat capacities. For 19 oxide and nitride films the median was 0.8 too, but that range was 0.5 to 1.6, and it predicted the changes between one laboratory's films no better than assuming none. In–Zn and In–Ga–Zn oxides read 0.45 to 0.75, and no oxide of Hf or Zr could be checked. Other temperatures are nearly unchecked, and the cold values can be much lower still, as Si₃N₄'s was at 100 K.", "at_300_k_w_per_m_k": 0.805, "along_x_y_and_z_at_300_k_w_per_m_k": [0.824, 0.751, 0.838], "by_temperature_w_per_m_k": {"100 K": 0.414, "150 K": 0.568, "200 K": 0.675, "250 K": 0.751, "300 K": 0.805, "400 K": 0.871, "500 K": 0.909, "600 K": 0.931}}, "dielectric_response": {"method": "Perturbation theory in r²SCAN+rVV10 by our DFT code, on a shifted 2×2×2 mesh, with the ions' part from the harmonic modes at Γ. One soft mode can dominate that part in a cell.", "known_error": "These weren't themselves checked against measurements. In 356 oxide cells both constants were a median 2% above those of a method in VASP, whose static constant erred by about 25% against measured oxides. That one was 1.6 to 1.8 times too high for five of nine films with much La or Zr, and only 0.4 to 0.6 of the four highest measured constants, those of Nb₂O₅, SrTa₂O₆, LaLuO₃ and a bismuth borate.", "electronic_dielectric_constant": 3.81, "static_dielectric_constant": 13.8, "mean_born_charges_e": {"Al": 2.82, "O": -2.0, "Sn": 4.06}}, "run_times": ["r²SCAN+rVV10 relaxation, perturbation theory with a field and Allen–Feldman sums in our DFT code (100 atoms): 635 s on 16 vCPUs (AMD EPYC)."]}